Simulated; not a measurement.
{"formula": "Ce(CN2)F", "space_group": "Cmcm", "property": "band gap", "method": {"name": "HSE06, without phonons or spin–orbit coupling", "program": "dft", "known_error": "We have no test on such magnets, and in our tests on 44 magnetic insulators of 3d metals HSE06 missed the measured gap by 0.7 eV on average."}, "notes": ["Whether the gap is direct is judged in the zone of the magnetic cell, which is twice as large as the crystal's primitive cell and folds its bands.", "The remaining notes are on the crystal's structure and ground state.", "r²SCAN leaves the 4f electron of trivalent Ce at the Fermi level, which can make an insulator a metal. A partly filled 4f shell has several states in r²SCAN, and a calculation can end in one that is up to 0.1 eV per atom above the lowest.", "r²SCAN can choose the wrong magnetic order, or give one to a crystal that really has none."], "caution": "The crystal's structure or ground state is in some doubt; see the notes after the results.", "values": {"band_gap_eV": 3.53, "gap_type": "direct", "least_direct_gap_eV": 3.53}, "structure": {"cell": {"a": 3.789, "b": 8.762, "c": 7.796}, "sites": [["Ce", "4c", 0, 0.2752, 0.25], ["C", "4a", 0, 0, 0], ["N", "8f", 0, 0.131, 0.5533], ["F", "4c", 0, 0.5864, 0.25]], "relaxed_in": "r²SCAN", "starting_structure": "a calculated one from the Open Quantum Materials Database"}, "ground_state": {"method": "r²SCAN", "program": "dft", "energy_above_hull_meV_per_atom": 0, "band_gap_eV": 0.94, "magnetic_order": "antiferromagnetic", "kind_of_order_is_decided_in_this_method": false}, "notes_on_the_results": {"notes": ["The remaining notes are on the crystal's structure and ground state.", "The magnetic order is undecided, since the lowest states are too close to rank with confidence.", "The gap depends on the order: in r²SCAN and on the same k-points, another state, with a net moment of 1.0 μB per formula unit, has a gap that is 0.17 eV narrower."]}, "run_times": {"this_property": ["HSE06 single point with band energies (20 atoms, 40 k-points, bands at 6 k-points, spin-polarised): 16 min on 16 vCPUs (Intel Xeon)."]}}